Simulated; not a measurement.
{"series": "the step X–H → bare X + H on a nearby anion (X is the site's own atom), at the dangling bonds in a stack of amorphous Al₂O₃ on monolayer MoS₂", "what_changes": "the site", "about": "These values are gathered from the members' own records, and the series may have further members that aren't given here. A pair of members is compared in the methods that have both. The methods disagree on it if two put it in opposite orders, each by more than any stated margin, and it's otherwise too close to tell if one is within that margin. Signs are counted likewise. A percentage is null where the mean size is within the margin. Agreement between methods doesn't show that they're right.", "quantities": [{"quantity": "the barrier from the start, in eV", "methods_and_checks": ["Plane-wave PAW DFT, with waves that fade out about a cutoff of 510 eV and end at 561, the one k-point (¼, ¼, ¼) and 0.01 eV of Gaussian smearing. A learned potential proposed each route, and r²SCAN and HSE06 each relaxed its ends and its elastic band, unless a member's note says otherwise. The other hybrids are single points on HSE06's path, and the other functionals on r²SCAN's. Each member has its own lowest route, so the partner atoms can differ, as well as what the series changes. A route has a start and an end. Each is this route's own local minimum, with the reactants or the products side by side, and their lowest form can lie well under it. In this stack r²SCAN has rVV10 and HSE06 has D3(BJ), and the others have no dispersion. Against 10 measured activation energies of H₂'s reaction with dangling bonds and of the H's loss, with zero-point terms, HSE06 was 0.35 eV off on average (16% of their size). That missed our marks, but beat predicting no change between like cases. The others' mean misses were: HISS 0.36 eV (17%), r²SCAN 0.39 eV (18%). At the Si and Ge of a channel, its barriers counted from H₂ in the gas were on average 0.33 eV too low (21%), and its energies to free an H atom 0.48 eV too high (18%). Some of the measured barriers count from H₂ dissolved in the oxide, which could move that first error by 0.1 eV (6%) either way. Those are all in Si, SiGe, SiC or SiO₂, and no other material's, passivant's or step's energy was checked. On amorphous Al₂O₃ on monolayer MoS₂: The disorder of so small a cell leaves a built-in field of about 0.4 V/nm in the film, in HSE06, which shifts its levels with depth."], "members": [{"member": "a dangling bond on O, backed by one Al, at H207, 0.9 Å into the amorphous Al₂O₃ from interface 2, monolayer MoS₂ over amorphous Al₂O₃", "note": "In HSE06 O132 doesn't end bare, but bonded to S28 too. "}, {"member": "a dangling bond on O, backed by two Al, at H204, 1.2 Å into the amorphous Al₂O₃ from interface 1, monolayer MoS₂ under amorphous Al₂O₃", "note": "In HSE06 and r²SCAN the end lies under 0.03 eV below the top, and so is hardly a minimum.", "HSE06": 0.13, "HISS": 0.17, "r²SCAN": 0.11, "RPBE": 0.1}, {"member": "a dangling bond on O, backed by two Al, at H208, 2.1 Å into the amorphous Al₂O₃ from interface 2, monolayer MoS₂ over amorphous Al₂O₃", "HSE06": 1.44, "HISS": 1.52, "r²SCAN": 1.42, "RPBE": 1.39}]}, {"quantity": "the reverse barrier, in eV", "methods_and_checks": ["Plane-wave PAW DFT, with waves that fade out about a cutoff of 510 eV and end at 561, the one k-point (¼, ¼, ¼) and 0.01 eV of Gaussian smearing. A learned potential proposed each route, and r²SCAN and HSE06 each relaxed its ends and its elastic band, unless a member's note says otherwise. The other hybrids are single points on HSE06's path, and the other functionals on r²SCAN's. Each member has its own lowest route, so the partner atoms can differ, as well as what the series changes. A route has a start and an end. Each is this route's own local minimum, with the reactants or the products side by side, and their lowest form can lie well under it. In this stack r²SCAN has rVV10 and HSE06 has D3(BJ), and the others have no dispersion. Against 10 measured activation energies of H₂'s reaction with dangling bonds and of the H's loss, with zero-point terms, HSE06 was 0.35 eV off on average (16% of their size). That missed our marks, but beat predicting no change between like cases. The others' mean misses were: HISS 0.36 eV (17%), r²SCAN 0.39 eV (18%). At the Si and Ge of a channel, its barriers counted from H₂ in the gas were on average 0.33 eV too low (21%), and its energies to free an H atom 0.48 eV too high (18%). Some of the measured barriers count from H₂ dissolved in the oxide, which could move that first error by 0.1 eV (6%) either way. Those are all in Si, SiGe, SiC or SiO₂, and no other material's, passivant's or step's energy was checked. On amorphous Al₂O₃ on monolayer MoS₂: The disorder of so small a cell leaves a built-in field of about 0.4 V/nm in the film, in HSE06, which shifts its levels with depth."], "members": [{"member": "a dangling bond on O, backed by one Al, at H207, 0.9 Å into the amorphous Al₂O₃ from interface 2, monolayer MoS₂ over amorphous Al₂O₃", "note": "In HSE06 O132 doesn't end bare, but bonded to S28 too. ", "HSE06": 0.28, "HISS": 0.28, "r²SCAN": 0.34, "RPBE": 0.2}, {"member": "a dangling bond on O, backed by two Al, at H204, 1.2 Å into the amorphous Al₂O₃ from interface 1, monolayer MoS₂ under amorphous Al₂O₃", "note": "In HSE06 and r²SCAN the end lies under 0.03 eV below the top, and so is hardly a minimum.", "HSE06": 0.03, "HISS": 0.05, "r²SCAN": 0.02, "RPBE": 0.03}, {"member": "a dangling bond on O, backed by two Al, at H208, 2.1 Å into the amorphous Al₂O₃ from interface 2, monolayer MoS₂ over amorphous Al₂O₃", "HSE06": 0.43, "HISS": 0.49, "r²SCAN": 0.46, "RPBE": 0.54}], "agreement": {"margin": 0.05, "all methods": {"on_each_member's_sign": {"agree": 2, "disagree": 0, "too_close_to_tell": 1}, "on_each_pair's_order": {"agree": 3, "disagree": 0}}, "HISS against HSE06": {"on_each_member's_sign": {"agree": 2, "disagree": 0, "too_close_to_tell": 1}, "on_each_pair's_order": {"agree": 3, "disagree": 0}, "mean_difference": 0.0267, "mean_absolute_difference_as_percent_of_the_mean_size": 10.8, "mean_absolute_difference_in_changes_between_members_as_percent_of_their_mean_size": 15.0}, "r²SCAN against HSE06": {"on_each_member's_sign": {"agree": 2, "disagree": 0, "too_close_to_tell": 1}, "on_each_pair's_order": {"agree": 3, "disagree": 0}, "mean_difference": 0.0267, "mean_absolute_difference_as_percent_of_the_mean_size": 13.5, "mean_absolute_difference_in_changes_between_members_as_percent_of_their_mean_size": 17.5}, "RPBE against HSE06": {"on_each_member's_sign": {"agree": 2, "disagree": 0, "too_close_to_tell": 1}, "on_each_pair's_order": {"agree": 3, "disagree": 0}, "mean_difference": 0.01, "mean_absolute_difference_as_percent_of_the_mean_size": 25.7, "mean_absolute_difference_in_changes_between_members_as_percent_of_their_mean_size": 47.5}}}, {"quantity": "the reaction energy, in eV", "methods_and_checks": ["Plane-wave PAW DFT, with waves that fade out about a cutoff of 510 eV and end at 561, the one k-point (¼, ¼, ¼) and 0.01 eV of Gaussian smearing. A learned potential proposed each route, and r²SCAN and HSE06 each relaxed its ends and its elastic band, unless a member's note says otherwise. The other hybrids are single points on HSE06's path, and the other functionals on r²SCAN's. Each member has its own lowest route, so the partner atoms can differ, as well as what the series changes. A route has a start and an end. Each is this route's own local minimum, with the reactants or the products side by side, and their lowest form can lie well under it. In this stack r²SCAN has rVV10 and HSE06 has D3(BJ), and the others have no dispersion. Against 10 measured activation energies of H₂'s reaction with dangling bonds and of the H's loss, with zero-point terms, HSE06 was 0.35 eV off on average (16% of their size). That missed our marks, but beat predicting no change between like cases. The others' mean misses were: HISS 0.36 eV (17%), r²SCAN 0.39 eV (18%). At the Si and Ge of a channel, its barriers counted from H₂ in the gas were on average 0.33 eV too low (21%), and its energies to free an H atom 0.48 eV too high (18%). Some of the measured barriers count from H₂ dissolved in the oxide, which could move that first error by 0.1 eV (6%) either way. Those are all in Si, SiGe, SiC or SiO₂, and no other material's, passivant's or step's energy was checked. On amorphous Al₂O₃ on monolayer MoS₂: The disorder of so small a cell leaves a built-in field of about 0.4 V/nm in the film, in HSE06, which shifts its levels with depth."], "members": [{"member": "a dangling bond on O, backed by one Al, at H207, 0.9 Å into the amorphous Al₂O₃ from interface 2, monolayer MoS₂ over amorphous Al₂O₃", "note": "In HSE06 O132 doesn't end bare, but bonded to S28 too. ", "HSE06": 3.39, "HISS": 3.57, "r²SCAN": 3.31, "RPBE": 2.9}, {"member": "a dangling bond on O, backed by two Al, at H204, 1.2 Å into the amorphous Al₂O₃ from interface 1, monolayer MoS₂ under amorphous Al₂O₃", "note": "In HSE06 and r²SCAN the end lies under 0.03 eV below the top, and so is hardly a minimum.", "HSE06": 0.1, "HISS": 0.12, "r²SCAN": 0.09, "RPBE": 0.07}, {"member": "a dangling bond on O, backed by two Al, at H208, 2.1 Å into the amorphous Al₂O₃ from interface 2, monolayer MoS₂ over amorphous Al₂O₃", "HSE06": 1.01, "HISS": 1.03, "r²SCAN": 0.96, "RPBE": 0.85}], "agreement": {"margin": 0.05, "all methods": {"on_each_member's_sign": {"agree": 3, "disagree": 0}, "on_each_pair's_order": {"agree": 3, "disagree": 0}}, "HISS against HSE06": {"on_each_member's_sign": {"agree": 3, "disagree": 0}, "on_each_pair's_order": {"agree": 3, "disagree": 0}, "mean_difference": 0.0733, "mean_absolute_difference_as_percent_of_the_mean_size": 4.9, "mean_absolute_difference_in_changes_between_members_as_percent_of_their_mean_size": 4.9}, "r²SCAN against HSE06": {"on_each_member's_sign": {"agree": 3, "disagree": 0}, "on_each_pair's_order": {"agree": 3, "disagree": 0}, "mean_difference": -0.0467, "mean_absolute_difference_in_changes_between_members_as_percent_of_their_mean_size": 2.1}, "RPBE against HSE06": {"on_each_member's_sign": {"agree": 3, "disagree": 0}, "on_each_pair's_order": {"agree": 3, "disagree": 0}, "mean_difference": -0.227, "mean_absolute_difference_as_percent_of_the_mean_size": 15.1, "mean_absolute_difference_in_changes_between_members_as_percent_of_their_mean_size": 14.0}}}, {"quantity": "the top's height over the separated reactants, with the site neutral, any molecule in the gas and any carrier at the band edge of monolayer MoS₂, in eV", "methods_and_checks": ["Plane-wave PAW DFT, with waves that fade out about a cutoff of 510 eV and end at 561, the one k-point (¼, ¼, ¼) and 0.01 eV of Gaussian smearing. A learned potential proposed each route, and r²SCAN and HSE06 each relaxed its ends and its elastic band, unless a member's note says otherwise. The other hybrids are single points on HSE06's path, and the other functionals on r²SCAN's. Each member has its own lowest route, so the partner atoms can differ, as well as what the series changes. A route has a start and an end. Each is this route's own local minimum, with the reactants or the products side by side, and their lowest form can lie well under it. In this stack r²SCAN has rVV10 and HSE06 has D3(BJ), and the others have no dispersion. Against 10 measured activation energies of H₂'s reaction with dangling bonds and of the H's loss, with zero-point terms, HSE06 was 0.35 eV off on average (16% of their size). That missed our marks, but beat predicting no change between like cases. The others' mean misses were: HISS 0.36 eV (17%), r²SCAN 0.39 eV (18%). At the Si and Ge of a channel, its barriers counted from H₂ in the gas were on average 0.33 eV too low (21%), and its energies to free an H atom 0.48 eV too high (18%). Some of the measured barriers count from H₂ dissolved in the oxide, which could move that first error by 0.1 eV (6%) either way. Those are all in Si, SiGe, SiC or SiO₂, and no other material's, passivant's or step's energy was checked. On amorphous Al₂O₃ on monolayer MoS₂: The disorder of so small a cell leaves a built-in field of about 0.4 V/nm in the film, in HSE06, which shifts its levels with depth."], "members": [{"member": "a dangling bond on O, backed by one Al, at H207, 0.9 Å into the amorphous Al₂O₃ from interface 2, monolayer MoS₂ over amorphous Al₂O₃", "note": "In HSE06 O132 doesn't end bare, but bonded to S28 too. "}, {"member": "a dangling bond on O, backed by two Al, at H204, 1.2 Å into the amorphous Al₂O₃ from interface 1, monolayer MoS₂ under amorphous Al₂O₃", "note": "In HSE06 and r²SCAN the end lies under 0.03 eV below the top, and so is hardly a minimum.", "HSE06": 0.13, "HISS": 0.17, "r²SCAN": 0.11, "RPBE": 0.09}, {"member": "a dangling bond on O, backed by two Al, at H208, 2.1 Å into the amorphous Al₂O₃ from interface 2, monolayer MoS₂ over amorphous Al₂O₃", "HSE06": 1.48, "HISS": 1.55, "r²SCAN": 1.48, "RPBE": 1.43}]}]}